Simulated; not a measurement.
{"title": "SbH₃(g) → SbH₂* + H*, at two bonded surface atoms (bare Al and bare As) on AlAs(110)", "sort": "dissociative adsorption", "process": "epitaxy on AlAs from the vapour, or its doping, pretreatment or contamination", "equation": "SbH₃(g) → SbH₂* + H*", "surface": "AlAs(110): unreconstructed, and the face of cleavage rather than the usual one of growth. It is clean. The site is two bonded surface atoms (Al and As), which are bare. In the equation, * marks a group on the surface.", "molecules": ["stibine"], "series": [{"series": "dissociative adsorption, as the reaction changes (crystal: AlAs; face: (110); cover of the other sites: none; at two bonded surface atoms (bare Al and bare As))", "what_changes": "the reaction", "here": "SbH₃(g) → SbH₂* + H*"}, {"series": "dissociative adsorption, as the crystal changes (reaction: SbH₃(g) → SbH₂* + H*; face: (110); cover of the other sites: none; site: two bonded surface atoms)", "what_changes": "the crystal", "here": "AlAs, at two bonded surface atoms (bare Al and bare As)"}], "method": {"slab": "The slab has 5 atomic layers, and was built at the bulk's r²SCAN+rVV10 lattice constants. Its lowest layer is held, as is the underside's ending of H. The top's reconstruction and cover were chosen, and weren't tested against others. For this record DFT relaxed all but the 24 held atoms of the slab's 72 (Al₃₀As₃₀H₁₂), in a periodic cell of 12.02 by 11.33 Å at 90° (1.36 nm²) that is 25 Å high. Any DFT that went into making the slab beforehand, as for its lattice constants, was done in our DFT code, another plane-wave PAW code.", "dft": "Plane-wave PAW DFT in VASP 6.6.1, with a cutoff of 500 eV, a 2×2 mesh of k-points shifted from Γ by 0.5 and 0.5 of a step, Gaussian smearing of 0.02 eV and a dipole correction. Each gas is one molecule in a box, at the same cutoff. The PAW datasets are VASP's Al, As_d, H_GW and Sb_GW, whose projectors are applied in real space on slabs. Structures were converged on r²SCAN+rVV10's own forces, to 0.03 eV/Å unless a doubt says otherwise, by our optimiser, in which a learned potential only chooses the next point. Each energy is then a single point from a fresh start, with its total moment held at a whole number. Where a closed shell on a slab had orbitals that polarise easily, or a narrow gap, a start with opposed moments was tried too, and a triplet if that won, if the gap was narrow or, in r²SCAN+rVV10, if one atom had filled and empty levels close together. A molecule with a small gap was tried at other total moments. Other methods began from r²SCAN+rVV10's moments, and on a slab kept an open shell's total. The lowest state is given, and that search can miss a lower one. The values in HSE06-D3(BJ), rev-vdW-DF2 and RPBE are such single points on r²SCAN+rVV10's structures, and not those methods' own minima or saddles. RPBE has no dispersion term, so can put a state that dispersion binds, as it does a large adsorbed molecule, far too high. Short launches in RPBE start each run, seed its spins, and print the charges of r²SCAN+rVV10's orbitals, which they then hold still. Their energies and forces, of which VASP can warn, aren't used.", "search": "Paths were searched with the potential PET-MAD (PET-MAD-S 1.6, learned from r²SCAN without spin), with D3(BJ) added. From 2 choices of reacting atoms it relaxed 102 poses with the bonds half made, tried to climb from 16 of them to saddles, and drove the bonds from 10 other starts, and found 21 paths, repeats included. The choices were of these sorts: SbH₂ goes to the Al atom and H to the As atom; SbH₂ goes to the As atom and H to the Al atom. 5 of the lowest paths were then tried in DFT. The record gives one that runs downhill from the gas if there is one, and otherwise the lowest, preferring those without side reactions. Each saddle has a negative curvature in DFT, and was followed down on both sides. A lower path, or another reaction altogether, may exist. Any barrier between the gas and the path's start wasn't searched for in DFT.", "zero_point_terms": "They are harmonic, from the vibrations of 10 atoms at and around the reacting bonds, with all the others held. Each is for r²SCAN+rVV10's own states, and needn't suit a method whose value is between others. DFT's are from central differences of 0.03 Å, which soften the turning of an X–H, so that a free H₂'s or HF's reads up to about 200i cm⁻¹. "}, "known_errors": ["This sort of step missed our check against measurements. Against 3 measured activation energies of hydrides' and HCl's sticking on Si(001) and Ge(001), with zero-point terms added and the lowest of our mechanisms for each, r²SCAN+rVV10 was off by 0.33 eV on average (98% of their mean size), and too low in each. On the same structures the error was 0.26 eV (77%) in HSE06-D3(BJ), 0.21 eV (62%) in rev-vdW-DF2, 0.19 eV (57%) in RPBE. An apparent activation energy of sticking is only a rough measure of the saddle's energy from the gas. These checks, and any counts of repeated searches, are from calculations in our DFT code, another code. On our DFT code's structures for 81 cases, VASP's barriers and energies differed from that code's by a mean 0.016 eV in r²SCAN+rVV10 (1.4% of their mean size), by 0.009 eV or less in HSE06-D3(BJ) and RPBE (under 1%), and by 0.031 eV in rev-vdW-DF2 (3%). In the 38 quickest of 64 cases that were repeated whole, r²SCAN+rVV10's values differed by a median 0.013 eV (1%). But three of those searches ended with another path or site, and had values up to fourfold, or 1.5 eV, apart.", "In 94 random steps of this kind, a second search with two to four times the tries found a path more than 0.1 eV lower, or one with no barrier, in 6, where barriers averaged 1.0 eV. Six slower ones hadn't ended, and neither search can find a mechanism that wasn't among its routes.", "In our DFT code, a finer k-mesh moved barriers and reaction energies by under 0.01 eV on average (under 1%), and by 0.17 eV at most.", "Energies are electronic ones, extrapolated to no smearing, with no zero-point, thermal or entropy terms and no spin–orbit coupling. They hold for this slab and coverage, and the slab's size wasn't varied for this case."], "reacting_bonds": {"site_and_mechanism": "SbH₂ goes to the Al atom and H to the As atom", "bonds_to_form": ["Sb73–Al8", "H74–As4"], "bonds_to_break": ["Sb73–H74"]}, "outcome": "One saddle was found on the path.", "values": [{"quantity": "barrier", "definition": "The energy of the saddle less that of the adsorbed complex. The path itself starts 0.20 eV above the latter, and no barrier between those two was calculated.", "eV": {"r²SCAN+rVV10": 0.9, "HSE06-D3(BJ)": 0.98, "rev-vdW-DF2": 0.79, "RPBE": 0.82}, "agreement": "The slab's 3 methods with dispersion span 0.19 eV, or 21% of r²SCAN+rVV10's value.", "zero_point_term_to_add_eV": {"r²SCAN+rVV10": -0.08}}, {"quantity": "saddle's energy from the gas", "definition": "The energy of the saddle less that of the reactants apart. It's negative where the saddle lies below the gas's level.", "eV": {"r²SCAN+rVV10": 0.12, "HSE06-D3(BJ)": -0.04, "rev-vdW-DF2": 0.11, "RPBE": 0.64}, "agreement": "The slab's 3 methods with dispersion disagree on the sign, and span 0.16 eV, or 133% of r²SCAN+rVV10's value. RPBE, without dispersion, has the same sign as r²SCAN+rVV10.", "zero_point_term_to_add_eV": {"r²SCAN+rVV10": -0.02}}, {"quantity": "reverse barrier", "definition": "The energy of the saddle less that of the path's end.", "eV": {"r²SCAN+rVV10": 0.49, "HSE06-D3(BJ)": 0.58, "rev-vdW-DF2": 0.46, "RPBE": 0.45}, "agreement": "The slab's 3 methods with dispersion span 0.12 eV, or 24% of r²SCAN+rVV10's value.", "zero_point_term_to_add_eV": {"r²SCAN+rVV10": -0.05}}, {"quantity": "adsorption energy", "definition": "The energy of the adsorbed complex less that of the reactants apart. It's negative where the gas binds, before it reacts. Only places near the reacting sites were searched.", "eV": {"r²SCAN+rVV10": -0.78, "HSE06-D3(BJ)": -1.01, "rev-vdW-DF2": -0.68, "RPBE": -0.18}, "agreement": "The slab's 3 methods with dispersion agree on the sign, and span 0.33 eV, or 42% of r²SCAN+rVV10's value. RPBE, without dispersion, has the same sign as r²SCAN+rVV10.", "zero_point_term_to_add_eV": {"r²SCAN+rVV10": 0.06}}, {"quantity": "reaction energy", "definition": "The energy of the path's end less that of the reactants apart. It's negative where the step releases energy. The product is the minimum in which this path ends, and may not be the lowest.", "eV": {"r²SCAN+rVV10": -0.37, "HSE06-D3(BJ)": -0.62, "rev-vdW-DF2": -0.35, "RPBE": 0.19}, "agreement": "The slab's 3 methods with dispersion agree on the sign, and span 0.27 eV, or 73% of r²SCAN+rVV10's value. RPBE, without dispersion, has the opposite sign to r²SCAN+rVV10.", "zero_point_term_to_add_eV": {"r²SCAN+rVV10": 0.03}}, {"quantity": "reaction energy to the lowest product found", "definition": "The same equation's energy, to the lowest product of a separate search over sites and conformers, which a learned potential proposed and DFT relaxed. No path to that product was calculated. This case's series take this value. Its route or site, before it relaxed: SbH₂ goes to the As atom and H to the Al atom. In it As4 is bonded to Al7, Al16, Al8 and Sb73; Al8 is bonded to H74, As5, As20 and As4; Sb73 is bonded to H76, H75 and As4; H74 is bonded to Al8.", "eV": {"r²SCAN+rVV10": -1.14, "HSE06-D3(BJ)": -1.36, "rev-vdW-DF2": -1.1, "RPBE": -0.43}, "agreement": "The slab's 3 methods with dispersion agree on the sign, and span 0.26 eV, or 23% of r²SCAN+rVV10's value. RPBE, without dispersion, has the same sign as r²SCAN+rVV10."}], "rate_constants": {"about": "log₁₀ of rates in s⁻¹ over one saddle at one site, by harmonic transition-state theory. Each takes its method's energies, and r²SCAN+rVV10's quantum vibrations of the atoms that the zero-point terms cover, with those under 50 cm⁻¹ raised to that. The spread is that of the methods with dispersion. It isn't the whole error, since tunnelling, other paths, anharmonic motion and the other atoms' entropy are left out. None is given where a barrier is too low for the theory, or from a molecule that the method binds by under 3kT. They haven't been checked against measurements, and aren't rates of growth or etching.", "tables": [{"of": "From the gas over the saddle. It's for a free site and an ideal gas at 1 Torr, and holds while adsorbed molecules mostly desorb again. None is given where they would mostly fill the site.", "rates": [{"celsius": 400, "log10_per_second": {"r²SCAN+rVV10": 1.4, "HSE06-D3(BJ)": 2.5, "rev-vdW-DF2": 1.4, "RPBE": -2.6}, "spread_in_decades": 1.1}, {"celsius": 550, "log10_per_second": {"r²SCAN+rVV10": 1.7, "HSE06-D3(BJ)": 2.6, "rev-vdW-DF2": 1.7, "RPBE": -1.6}, "spread_in_decades": 0.9}, {"celsius": 700, "log10_per_second": {"r²SCAN+rVV10": 1.9, "HSE06-D3(BJ)": 2.7, "rev-vdW-DF2": 1.9, "RPBE": -0.9}, "spread_in_decades": 0.8}]}, {"of": "From the adsorbed complex over the saddle. The molecule can desorb instead, so this doesn't rank gases by how readily they react.", "rates": [{"celsius": 400, "log10_per_second": {"r²SCAN+rVV10": 6.5, "HSE06-D3(BJ)": 5.9, "rev-vdW-DF2": 7.3, "RPBE": null}, "spread_in_decades": 1.4}, {"celsius": 550, "log10_per_second": {"r²SCAN+rVV10": 7.6, "HSE06-D3(BJ)": 7.2, "rev-vdW-DF2": 8.3, "RPBE": null}, "spread_in_decades": 1.1}, {"celsius": 700, "log10_per_second": {"r²SCAN+rVV10": 8.4, "HSE06-D3(BJ)": 8.0, "rev-vdW-DF2": 9.0, "RPBE": null}, "spread_in_decades": 1.0}]}, {"of": "Backwards from the path's end over the saddle.", "rates": [{"celsius": 400, "log10_per_second": {"r²SCAN+rVV10": 9.3, "HSE06-D3(BJ)": 8.6, "rev-vdW-DF2": 9.5, "RPBE": 9.6}, "spread_in_decades": 0.9}, {"celsius": 550, "log10_per_second": {"r²SCAN+rVV10": 9.9, "HSE06-D3(BJ)": 9.3, "rev-vdW-DF2": 10.1, "RPBE": 10.2}, "spread_in_decades": 0.8}, {"celsius": 700, "log10_per_second": {"r²SCAN+rVV10": 10.4, "HSE06-D3(BJ)": 9.9, "rev-vdW-DF2": 10.5, "RPBE": 10.6}, "spread_in_decades": 0.6}]}]}, "notes": ["HSE06-D3(BJ)'s exact exchange is on VASP's coarser grid (PRECFOCK = Fast). "], "states": {"about": "All of these are r²SCAN+rVV10's, unless a key names another method. An atom's number is its place in the cell, and a bonded neighbour is any atom within about 1.3 times the sum of the covalent radii, which at a saddle can be a mere contact. Energies count from the surface before the step, with any arriving gas far away. An imaginary wavenumber is from DFT's curvature along a direction that the optimiser's model gave, so its size is roughly a lower limit. Stiff vibrations are the harmonic ones above 1300 cm⁻¹, of the atoms around the reacting bonds alone. A slab's gap and edges are those of the whole thin slab at its k-points, surface states and underside included, so they aren't the material's own. Those points omit Γ, so they can overstate even the slab's gap, and serve only to compare states. Where a molecule has no bound empty level, its LUMO is a state of its box. The dipole is the whole cell's, and is positive where its positive end is on top. Bader's charges are from VASP's smooth valence density, in basins that critic2 found, and in tests lay up to 0.23 e from those of our DFT code (about 6% of Si's, and 10% of H's). ", "in_order": [{"state": "the surface before the step", "is": "a minimum", "bonded_neighbours_Å": {"As4": "Al7 2.41, Al8 2.41, Al16 2.46", "Al8": "As5 2.41, As4 2.41, As20 2.41"}, "bader_charges_e": {"As4": -1.83, "Al8": 1.87}, "gap_eV": {"r²SCAN+rVV10": 1.85, "HSE06-D3(BJ)": 2.2}, "band_edges_from_the_vacuum_eV": {"r²SCAN+rVV10": {"highest_filled": -5.81, "lowest_empty": -3.96}, "HSE06-D3(BJ)": {"highest_filled": -6.0, "lowest_empty": -3.8}}, "dipole_e_Å": 0.06}, {"state": "the arriving gas", "is": "a molecule of SbH₃", "lengths_Å": {"Sb73–H74": 1.72}, "stiff_vibrations_per_cm": [1964, 1965, 1966], "bonded_neighbours_Å": {"Sb73": "H75 1.72, H74 1.72, H76 1.72", "H74": "Sb73 1.72"}, "bader_charges_e": {"Sb73": 0.88, "H74": -0.29}, "homo_lumo_gap_eV": {"r²SCAN+rVV10": 6.01, "HSE06-D3(BJ)": 6.41}}, {"state": "the adsorbed complex", "is": "a minimum off the path, the lowest that was found with the gas whole, which may lie at another site", "energy_eV": -0.78, "lengths_Å": {"Sb73–H74": 1.7, "Sb73–Al9": 2.83, "Sb73–As5": 3.78}, "stiff_vibrations_per_cm": [1985, 2017, 2033], "bonded_neighbours_Å": {"As5": "Al8 2.40, Al17 2.44, Al9 2.45", "Al9": "As21 2.43, As6 2.45, As5 2.45, Sb73 2.83", "Sb73": "H74 1.70, H75 1.70, H76 1.71, Al9 2.83", "H74": "Sb73 1.70"}, "bader_charges_e": {"As5": -1.84, "Al9": 1.91, "Sb73": 0.76, "H74": -0.25, "sum over the atoms from the gas": 0.02}, "gap_eV": {"r²SCAN+rVV10": 1.89, "HSE06-D3(BJ)": 2.24}, "dipole_e_Å": 0.38, "other_bonds_since_the_reactants": "Al9–Sb73 formed"}, {"state": "the path's start", "is": "a minimum", "energy_eV": -0.58, "lengths_Å": {"Sb73–Al8": 3.38, "H74–As4": 3.43, "Sb73–H74": 1.77}, "other_bonds_since_the_reactants": "Al8–H74 formed"}, {"state": "the saddle", "is": "a saddle", "energy_eV": 0.12, "lengths_Å": {"Sb73–Al8": 2.79, "H74–As4": 1.8, "Sb73–H74": 2.29}, "angles_deg": {"H74–Sb73–Al8": 39, "Sb73–H74–As4": 167}, "imaginary_wavenumber_per_cm": 399, "stiff_vibrations_per_cm": [1302, 1924, 1936], "bonded_neighbours_Å": {"As4": "H74 1.80, Al7 2.42, Al16 2.47, Al8 2.70", "Al8": "H74 1.76, As5 2.42, As20 2.42, As4 2.70, Sb73 2.79", "Sb73": "H75 1.72, H76 1.72, Al8 2.79", "H74": "Al8 1.76, As4 1.80"}, "bader_charges_e": {"As4": -1.34, "Al8": 1.93, "Sb73": 0.38, "H74": -0.39, "sum over the atoms from the gas": -0.57}, "gap_eV": {"r²SCAN+rVV10": 1.79, "HSE06-D3(BJ)": 2.1}, "dipole_e_Å": 0.07}, {"state": "the path's end", "is": "a minimum", "energy_eV": -0.37, "lengths_Å": {"Sb73–Al8": 2.68, "H74–As4": 1.56, "Sb73–H74": 3.97}, "stiff_vibrations_per_cm": [1900, 1902, 1925], "bonded_neighbours_Å": {"As4": "H74 1.56, Al7 2.44, Al16 2.48, Al8 2.75", "Al8": "As5 2.44, As20 2.48, As4 2.75, Sb73 2.68", "Sb73": "H75 1.72, H76 1.73, Al8 2.68", "H74": "As4 1.56"}, "bader_charges_e": {"As4": -1.03, "Al8": 1.84, "Sb73": 0.11, "H74": -0.34, "sum over the atoms from the gas": -0.82}, "gap_eV": {"r²SCAN+rVV10": 1.84, "HSE06-D3(BJ)": 2.22}, "dipole_e_Å": -0.02}]}, "structures": {"about": "Positions in Å of the reacting groups and the atoms that hold them, with the vacuum along +z. The slab is periodic in its plane, so two bonded atoms may be printed a cell apart. The minima and saddles are r²SCAN+rVV10's.", "the path's start": "As4 2.01 4.02 15.52; As5 6.02 4.00 15.49; Al7 0.01 5.18 14.85; Al8 4.01 5.29 14.98; Al16 2.01 2.80 13.38; As20 4.01 7.02 13.27; Sb73 5.08 6.83 17.79; H74 4.07 6.63 16.34; H75 3.92 7.99 18.34; H76 4.18 5.56 18.54", "the saddle": "As4 1.91 3.92 15.52; As5 6.00 3.96 15.52; Al7 -0.07 5.15 14.84; Al8 4.12 5.43 15.12; Al16 2.03 2.80 13.32; As20 3.99 7.00 13.28; Sb73 3.94 6.81 17.53; H74 2.77 5.34 16.23; H75 2.24 6.95 17.73; H76 3.95 5.34 18.43", "the path's end": "As4 1.97 4.10 15.33; As5 5.99 4.00 15.53; Al7 -0.14 5.20 14.83; Al8 4.22 5.68 15.40; Al16 1.98 2.72 13.27; As20 4.04 7.01 13.31; Sb73 3.73 6.99 17.68; H74 2.54 5.18 14.36; H75 2.04 6.71 17.49; H76 3.89 5.46 18.47"}, "run_times": ["relaxations with the learned potential PET-MAD and D3(BJ) (72 atoms): 24 s on 8 vCPUs (AMD EPYC).", "search for the step's paths with the learned potential PET-MAD and D3(BJ) (76 atoms): 1,035 s on 16 vCPUs (AMD EPYC).", "r²SCAN+rVV10 relaxation in VASP, with the learned potential PET-MAD choosing the steps, 7 runs (72 to 76 atoms): 335 to 641 s each on 32 vCPUs (AMD EPYC, Intel Xeon).", "r²SCAN+rVV10 single point in VASP, after a rough start in RPBE, 10 runs (72 to 76 atoms): 322 to 1,375 s each on 32 vCPUs (AMD EPYC, Intel Xeon).", "r²SCAN+rVV10 relaxation of a molecule in VASP, with the learned potential PET-MAD choosing the steps (4 atoms): 80 s on 8 vCPUs (AMD EPYC).", "r²SCAN+rVV10 single point of a molecule in VASP, after a rough start in RPBE (4 atoms): 142 s on 8 vCPUs (AMD EPYC).", "r²SCAN+rVV10 search for saddles and their ends in VASP, with the learned potential PET-MAD choosing the steps (76 atoms): 17,376 s on 32 vCPUs (AMD EPYC).", "rev-vdW-DF2 single point of a molecule in VASP, after a rough start in RPBE (4 atoms): 56 s on 8 vCPUs (Intel Xeon).", "RPBE single point of a molecule in VASP, after a rough start in RPBE (4 atoms): 19 s on 8 vCPUs (AMD EPYC).", "HSE06-D3(BJ) single point of a molecule in VASP, after a rough start in RPBE (4 atoms): 43 s on 8 vCPUs (Intel Xeon).", "rev-vdW-DF2 single point in VASP, after a rough start in RPBE, 5 runs (72 to 76 atoms): 541 to 1,067 s each on 32 vCPUs (AMD EPYC, Intel Xeon).", "RPBE single point in VASP, after a rough start in RPBE, 5 runs (72 to 76 atoms): 371 to 780 s each on 32 vCPUs (AMD EPYC, Intel Xeon).", "HSE06-D3(BJ) single point in VASP, after a rough start in RPBE, 5 runs (72 to 76 atoms): 2,627 to 8,945 s each on 32 vCPUs (AMD EPYC, Intel Xeon).", "r²SCAN+rVV10 force constants by finite differences in VASP, 4 runs (72 to 76 atoms): 5,134 to 16,353 s each on 32 vCPUs (AMD EPYC, Intel Xeon).", "r²SCAN+rVV10 force constants by finite differences in VASP (4 atoms): 841 s on 8 vCPUs (Intel Xeon).", "search for the lowest product with the learned potential PET-MAD and D3(BJ) (76 atoms): 180 s on 16 vCPUs (AMD EPYC)."]}